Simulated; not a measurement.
{"formula": "BaAs2O6", "space_group": "C2/c", "property": "infrared spectrum", "method": {"name": "r²SCAN, from the harmonic vibrations at Γ and the Born charges", "program": "dft", "known_error": "In our tests of r²SCAN on 200 measured infrared and Raman lines of 41 crystals, half of the frequencies were within 1.6% and nine in ten within 7%, soft ones worst, but no intensity was compared with a measurement."}, "notes": ["By symmetry, the optical modes are 12Ag + 15Bg, seen in Raman spectra alone; and 11Au + 13Bu, seen in infrared spectra alone.", "The lines are at their harmonic, transverse frequencies. Stability away from Γ wasn't calculated. Intensities are areas, averaged over directions and for a mole of the formula as it's written. A relative one has the largest as 100, and is null where symmetry forbids the line. Brackets give the direction of the field that is absorbed. Only the main shares of the kinetic energy are given. A line with no motion named may still stretch bonds.", "The remaining notes are on the crystal's structure and ground state.", "A real form can lie above another if it is made at high pressure or temperature. DFT can also misrank two forms, as r²SCAN puts rutile above anatase, and hcp Co above bcc.", "The gap in r²SCAN is typically 20 to 30% too narrow, by our tests."], "caution": "Some of these results are doubtful; see the notes after them.", "structure": {"cell": {"a": 7.358, "b": 17.848, "c": 4.991, "beta": 128.47}, "sites": [["Ba", "4e", 0, 0.1442, 0.25], ["As", "4e", 0, 0.5344, 0.25], ["As", "4e", 0, 0.6878, 0.25], ["O", "8f", 0.1443, 0.2678, 0.6459], ["O", "8f", 0.1776, 0.4695, 0.6059], ["O", "8f", 0.1834, 0.3844, 0.0374]], "relaxed_in": "r²SCAN", "starting_structure": "a calculated one from the Materials Project"}, "values": {"infrared_active_lines": 24, "strongest_line_cm-1": 547, "its_intensity_km_per_mol": 706, "total_intensity_km_per_mol": 4932, "highest_polar_longitudinal_frequency_cm-1": 957, "lines": [{"frequency_cm-1": 66, "symmetry": "Bu (⊥ b)", "relative_intensity": 4, "raman_active": false, "kinetic_energy": "O 53%, As 31%, Ba 16%"}, {"frequency_cm-1": 67, "symmetry": "Bg", "relative_intensity": null, "raman_active": true, "kinetic_energy": "Ba 45%, As 37%, O 18%"}, {"frequency_cm-1": 78, "symmetry": "Bg", "relative_intensity": null, "raman_active": true, "kinetic_energy": "Ba 96%"}, {"frequency_cm-1": 93, "symmetry": "Bu (⊥ b)", "relative_intensity": 5, "raman_active": false, "kinetic_energy": "As 39%, O 38%, Ba 24%"}, {"frequency_cm-1": 104, "symmetry": "Ag", "relative_intensity": null, "raman_active": true, "kinetic_energy": "Ba 88%"}, {"frequency_cm-1": 110, "symmetry": "Bu (⊥ b)", "relative_intensity": 16, "raman_active": false, "kinetic_energy": "Ba 48%, O 39%"}, {"frequency_cm-1": 116, "symmetry": "Bg", "relative_intensity": null, "raman_active": true, "kinetic_energy": "Ba 54%, As 28%, O 18%"}, {"frequency_cm-1": 117, "symmetry": "Au (∥ b)", "relative_intensity": 8, "raman_active": false, "kinetic_energy": "Ba 63%, As 24%"}, {"frequency_cm-1": 132, "symmetry": "Bu (⊥ b)", "relative_intensity": 7, "raman_active": false, "kinetic_energy": "As 44%, Ba 35%, O 21%"}, {"frequency_cm-1": 158, "symmetry": "Bg", "relative_intensity": null, "raman_active": true, "kinetic_energy": "As 57%, O 42%"}, {"frequency_cm-1": 179, "symmetry": "Ag", "relative_intensity": null, "raman_active": true, "kinetic_energy": "As 50%, O 40%"}, {"frequency_cm-1": 190, "symmetry": "Bu (⊥ b)", "relative_intensity": 4, "raman_active": false, "kinetic_energy": "As 49%, O 47%"}, {"frequency_cm-1": 204, "symmetry": "Bg", "relative_intensity": null, "raman_active": true, "kinetic_energy": "As 65%, O 33%"}, {"frequency_cm-1": 216, "symmetry": "Au (∥ b)", "relative_intensity": 9, "raman_active": false, "kinetic_energy": "O 97%"}, {"frequency_cm-1": 217, "symmetry": "Bg", "relative_intensity": null, "raman_active": true, "kinetic_energy": "O 61%, As 38%"}, {"frequency_cm-1": 218, "symmetry": "Ag", "relative_intensity": null, "raman_active": true, "kinetic_energy": "O 93%"}, {"frequency_cm-1": 235, "symmetry": "Bu (⊥ b)", "relative_intensity": 11, "raman_active": false, "kinetic_energy": "O 78%, As 20%"}, {"frequency_cm-1": 270, "symmetry": "Bg", "relative_intensity": null, "raman_active": true, "kinetic_energy": "O 92%"}, {"frequency_cm-1": 271, "symmetry": "Au (∥ b)", "relative_intensity": 31, "raman_active": false, "kinetic_energy": "O 80%, As 20%"}, {"frequency_cm-1": 302, "symmetry": "Ag", "relative_intensity": null, "raman_active": true, "kinetic_energy": "O 100%"}, {"frequency_cm-1": 308, "symmetry": "Au (∥ b)", "relative_intensity": 4, "raman_active": false, "kinetic_energy": "O 53%, As 46%"}, {"frequency_cm-1": 329, "symmetry": "Bg", "relative_intensity": null, "raman_active": true, "kinetic_energy": "O 92%"}, {"frequency_cm-1": 331, "symmetry": "Bu (⊥ b)", "relative_intensity": 19, "raman_active": false, "kinetic_energy": "O 81%, As 19%"}, {"frequency_cm-1": 334, "symmetry": "Ag", "relative_intensity": null, "raman_active": true, "kinetic_energy": "O 62%, As 37%"}, {"frequency_cm-1": 350, "symmetry": "Ag", "relative_intensity": null, "raman_active": true, "kinetic_energy": "O 95%"}, {"frequency_cm-1": 384, "symmetry": "Bg", "relative_intensity": null, "raman_active": true, "kinetic_energy": "O 74%, As 26%"}, {"frequency_cm-1": 391, "symmetry": "Au (∥ b)", "relative_intensity": 80, "raman_active": false, "kinetic_energy": "O 87%"}, {"frequency_cm-1": 394, "symmetry": "Bu (⊥ b)", "relative_intensity": 58, "raman_active": false, "kinetic_energy": "O 78%, As 22%"}, {"frequency_cm-1": 406, "symmetry": "Ag", "relative_intensity": null, "raman_active": true, "kinetic_energy": "As 64%, O 36%"}, {"frequency_cm-1": 430, "symmetry": "Au (∥ b)", "relative_intensity": 2, "raman_active": false, "kinetic_energy": "O 85%"}, {"frequency_cm-1": 437, "symmetry": "Bg", "relative_intensity": null, "raman_active": true, "kinetic_energy": "As 76%, O 23%"}, {"frequency_cm-1": 498, "symmetry": "Bu (⊥ b)", "relative_intensity": 30, "raman_active": false, "kinetic_energy": "O 93%", "motion": "stretches As–O"}, {"frequency_cm-1": 498, "symmetry": "Bg", "relative_intensity": null, "raman_active": true, "kinetic_energy": "O 94%", "motion": "stretches As–O"}, {"frequency_cm-1": 505, "symmetry": "Ag", "relative_intensity": null, "raman_active": true, "kinetic_energy": "O 99%", "motion": "stretches As–O"}, {"frequency_cm-1": 534, "symmetry": "Bu (⊥ b)", "relative_intensity": 90, "raman_active": false, "kinetic_energy": "O 84%, As 16%", "motion": "stretches As–O"}, {"frequency_cm-1": 547, "symmetry": "Au (∥ b)", "relative_intensity": 100, "raman_active": false, "kinetic_energy": "O 92%", "motion": "stretches As–O"}, {"frequency_cm-1": 593, "symmetry": "Au (∥ b)", "relative_intensity": 27, "raman_active": false, "kinetic_energy": "O 88%", "motion": "stretches As–O"}, {"frequency_cm-1": 599, "symmetry": "Bg", "relative_intensity": null, "raman_active": true, "kinetic_energy": "O 91%", "motion": "stretches As–O"}, {"frequency_cm-1": 621, "symmetry": "Bu (⊥ b)", "relative_intensity": 9, "raman_active": false, "kinetic_energy": "O 84%, As 16%", "motion": "stretches As–O"}, {"frequency_cm-1": 639, "symmetry": "Ag", "relative_intensity": null, "raman_active": true, "kinetic_energy": "O 91%", "motion": "stretches As–O"}, {"frequency_cm-1": 674, "symmetry": "Bg", "relative_intensity": null, "raman_active": true, "kinetic_energy": "O 85%, As 15%", "motion": "stretches As–O"}, {"frequency_cm-1": 688, "symmetry": "Au (∥ b)", "relative_intensity": 12, "raman_active": false, "kinetic_energy": "O 95%", "motion": "stretches As–O"}, {"frequency_cm-1": 697, "symmetry": "Bu (⊥ b)", "relative_intensity": 69, "raman_active": false, "kinetic_energy": "O 77%, As 23%", "motion": "stretches As–O"}, {"frequency_cm-1": 724, "symmetry": "Ag", "relative_intensity": null, "raman_active": true, "kinetic_energy": "O 99%", "motion": "stretches As–O"}, {"frequency_cm-1": 740, "symmetry": "Bg", "relative_intensity": null, "raman_active": true, "kinetic_energy": "O 98%", "motion": "stretches As–O"}, {"frequency_cm-1": 759, "symmetry": "Au (∥ b)", "relative_intensity": 7, "raman_active": false, "kinetic_energy": "O 94%", "motion": "stretches As–O"}, {"frequency_cm-1": 769, "symmetry": "Ag", "relative_intensity": null, "raman_active": true, "kinetic_energy": "O 94%", "motion": "stretches As–O"}, {"frequency_cm-1": 882, "symmetry": "Ag", "relative_intensity": null, "raman_active": true, "kinetic_energy": "O 89%", "motion": "stretches As–O"}, {"frequency_cm-1": 887, "symmetry": "Au (∥ b)", "relative_intensity": 23, "raman_active": false, "kinetic_energy": "O 90%", "motion": "stretches As–O"}, {"frequency_cm-1": 916, "symmetry": "Bu (⊥ b)", "relative_intensity": 72, "raman_active": false, "kinetic_energy": "O 76%, As 24%", "motion": "stretches As–O"}, {"frequency_cm-1": 925, "symmetry": "Bg", "relative_intensity": null, "raman_active": true, "kinetic_energy": "O 77%, As 23%", "motion": "stretches As–O"}]}, "ground_state": {"method": "r²SCAN", "program": "dft", "energy_above_hull_meV_per_atom": 10, "magnetic_order": "none"}, "notes_on_the_results": {"notes": ["The second strongest line, at 534 cm⁻¹, is 90% as strong as the strongest, so a small error could make them change places.", "The Born charges, as means over directions and each element's atoms, are 2.81 for Ba, 3.79 for As and −1.73 for O.", "The remaining notes are on the crystal's structure and ground state.", "The crystal lies 10 meV per atom above another structure of this formula, one built by analogy with a form of SrAs₂O₆, in space group P6_3/mcm."]}, "run_times": {"this_property": ["r²SCAN DFPT Γ-point phonons, permittivity and Born charges with their ground state (18 atoms, 36 k-points, further k-points of its own for the field's response): 40 s on 16 vCPUs (AMD EPYC)."]}}